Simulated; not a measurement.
{"material": "A free film of polar orthorhombic (Pca2₁) ZrO2 with (100) faces, 8 layers of cations thick, at its crystal's own lattice, with 2 × (H2O taken up) on each face of the cell", "series": ["A free film of polar orthorhombic (Pca2₁) ZrO2 with (100) faces, 8 layers of cations thick, at its crystal's own lattice, with both faces ended alike. What changes is the ending.", "A free film of polar orthorhombic (Pca2₁) ZrO2 with (100) faces, at its crystal's own lattice, with 2 × (H2O taken up) on each face of the cell. What changes is the thickness.", "A free film of a compound in the phase polar orthorhombic (Pca2₁) with (100) faces, 8 layers of cations thick, at its crystal's own lattice, with 2 × (H2O taken up) on each face of the cell. What changes is the compound.", "A free film of ZrO2 with faces that come from the fluorite cube's {100}, 8 layers of cations thick, at its crystal's own lattice, with 2 × (H2O taken up) on each face of the cell. What changes is the phase and its face."], "method": "Plane-wave PAW DFT in VASP 6.6.1, with static nuclei and a 600 eV cutoff, on a neutral periodic film of Zr16O36H8 with 14 Å of vacuum and a dipole correction. It was cut from the crystal's r²SCAN+rVV10 structure (indexed on a cell of 5.273, 5.062 and 5.085 Å at 90.0°, 90.0° and 90.0°), with a face of 5.062 × 5.085 Å at 90.0°. Energies are on a 2×2 k-mesh that is shifted off Γ. Levels are on a 2×2 one with Γ, which can miss a band's edge, and so are HSE06's energies, as differences from r²SCAN+rVV10's. One-shot HSE06 is HSE06's energy and levels on r²SCAN+rVV10's orbitals, without self-consistency. There is no vibrational energy, substrate or electrode. The learned potential PET-MAD, with an electrostatic term of ours, relaxed 569 arrangements of a face on 1 cut of the crystal, with the inside held, and then 48 whole films. It also relaxed 2 starts made from the forms that like films take at another thickness or strain, in a smaller cell or in a like compound. With steps from PET-MAD, r²SCAN+rVV10 relaxed 6 structures, and this is the lowest that keeps the phase. The others ended +0.10, +0.11, +0.19, +0.20 and +0.21 eV from it. No larger cell was searched, and no other phase unless this film or a like one fell into it. Every atom was free, with no symmetry. The other functionals' values are single points on that structure and on its crystal's. By our own marks, a film keeps its phase if at most a twentieth of its middle layers' bonds break, as few are new, and as vectors they lie within 0.35 Å of the crystal's on average. A bond that moves by over 1.2 Å counts as broken.", "known_errors": ["r²SCAN+rVV10's adsorption energies of water, with no vibrations, against 10 heats measured on oxides' powders: 39% off on average (our mark is 25%), and 10 are too large in size; the changes between them are 59% off (mark 50%), and 26 of 33 go the right way. This missed our marks.", "r²SCAN+rVV10's adsorption energies of water and ammonia, with no vibrations, against 6 from thermal desorption off single faces of TiO2 and MgO: 24% off on average (our mark is 25%), and 5 are too large in size; the changes between them are 40% off (mark 50%), and 6 of 6 go the right way. This met our marks.", "r²SCAN+rVV10's surface energies with water, against 7 measured on powders: 62% off on average (our mark is 25%), and 0 are too large in size; the changes between them are 92% off (mark 50%), and 13 of 17 go the right way. This missed our marks.", "The crystals' ionisation energies in HSE06, one-shot or self-consistent, against 9 from photoemission on oxides and GaN: 7% off on average (our mark is 10%), and 3 are too large in size; the changes between them are 71% off (mark 50%), and 24 of 27 go the right way. This missed our marks.", "A search with twice the effort, from another seed, found a lower form, by over 0.02 J/m², in 3 of 34 films with an ending or moved ions that keep their phase. The largest gain was 0.09 J/m², or 8% of their mean surface energy.", "The records give the forms so found, but a film with no such start may have missed as much.", "With hydrogen on the faces, the levels depend on which of several nearly tied arrangements is lowest. In 33 of our first 94 watered films with several forms, those within 0.1 eV of each other differed by over 0.5 eV in the vacuum's step, and by up to 1.9 eV, or 30% of an ionisation energy.", "In PBEsol, Quantum ESPRESSO's energies for each area differ from VASP's by 1.1% on average, in 82 of our bare films.", "On average over the 319 of our bare ZrO2 films that had both, one-shot HSE06 differs from self-consistent HSE06 by 0.2% in the energy for each area, +0.05 eV (+0.6%) in the ionisation energy and +0.12 eV (+2.4%) in the gap."], "thickness_at_the_crystal's_density_nm": 2.11, "r²SCAN+rVV10_phase": "Of the 70 bonds that its middle has as cut, it has broken 0, and it has made 0 new. As vectors they lie 0.02 Å from the crystal's. The coordination there is 6.7. So it keeps its phase.", "energies": {"about": "The film's energy over that of its crystal and the gases, for the area of its two faces, so it's their mean. The cell takes up 4 H2O, as free molecules at 0 K.", "surface_energy_J_per_m2": {"r²SCAN+rVV10": -0.089, "r²SCAN": -0.133, "PBEsol": -0.192, "LDA": -0.478, "one-shot HSE06": -0.009, "HSE06": -0.014}, "the_compound's_usual_phase": "monoclinic (P2₁/c)", "the_film's_energy_over_that_phase's_crystal_and_the_gases_meV_per_cation": {"r²SCAN+rVV10": 16.9, "r²SCAN": 23.3, "PBEsol": 13.7, "LDA": -55.9, "one-shot HSE06": 60.5, "HSE06": 59.9}, "its_own_crystal's_part_of_that_meV_per_cation": {"r²SCAN+rVV10": 34.8, "r²SCAN": 50.0, "PBEsol": 52.3, "LDA": 40.1, "one-shot HSE06": 62.4, "HSE06": 62.7}, "coverage": "7.77 × (H2O taken up) per nm²", "energy_of_the_change_from_the_bare_film_eV": {"for": "each (H2O taken up)", "r²SCAN+rVV10": -1.497, "r²SCAN": -1.321, "PBEsol": -1.33, "LDA": -1.786, "one-shot HSE06": -1.115, "HSE06": -1.119, "methods_agree_on_the_sign": "yes"}}, "r²SCAN+rVV10_stress": {"about": "The film's stress beyond its crystal's, as the mean of its two faces. It's positive where a face would shrink, and x is along the cell's first axis.", "surface_stress_N_per_m": {"xx": 0.4, "yy": -1.14, "xy": -1.21}}, "r²SCAN+rVV10_polarisation": {"cations'_mean_shift_against_the_anions_along_x_y_and_the_normal_A": {"in_the_crystal": [0.0, -0.289, 0.0], "in_the_film's_middle": [0.001, -0.284, 0.0]}, "about_that_shift": "The film's is the crystal's, plus the mean change in each middle cation's offset from the centre of the 8 anions that are its nearest in the unstrained crystal.", "that_shift_in_the_middle_along_the_crystal's_as_percent_of_it": 98}, "levels_eV": {"the_top's_vacuum_over_the_bottom's": {"r²SCAN+rVV10": 0.0, "r²SCAN": 0.0, "PBEsol": 0.0, "LDA": 0.0, "HSE06": 0.0}, "about_the_edges": "Against the vacuum beside each face. The film's own edges are its last filled and first empty levels, wherever in the film they lie. The crystal's edges are those of the bulk, placed by the mean potential at the middle layers' cations, so they leave out surface states and confinement.", "the_film's_own_edges": {"r²SCAN+rVV10": {"top": {"ionisation_energy": 6.37, "electron_affinity": 1.88}, "bottom": {"ionisation_energy": 6.37, "electron_affinity": 1.87}, "gap": 4.49}, "one-shot HSE06": {"top": {"ionisation_energy": 7.12, "electron_affinity": 1.4}, "bottom": {"ionisation_energy": 7.12, "electron_affinity": 1.4}, "gap": 5.72}, "HSE06": {"top": {"ionisation_energy": 7.1, "electron_affinity": 1.48}, "bottom": {"ionisation_energy": 7.1, "electron_affinity": 1.48}, "gap": 5.62}}, "the_crystal's_edges": {"r²SCAN+rVV10": {"top": {"ionisation_energy": 6.3, "electron_affinity": 1.92}, "bottom": {"ionisation_energy": 6.3, "electron_affinity": 1.92}, "gap": 4.38}, "one-shot HSE06": {"top": {"ionisation_energy": 7.04, "electron_affinity": 1.44}, "bottom": {"ionisation_energy": 7.04, "electron_affinity": 1.43}, "gap": 5.61}, "HSE06": {"top": {"ionisation_energy": 7.04, "electron_affinity": 1.53}, "bottom": {"ionisation_energy": 7.04, "electron_affinity": 1.53}, "gap": 5.51}}, "change_in_the_crystal's_ionisation_energy_from_the_bare_film_as_the_faces'_mean": {"r²SCAN+rVV10": -1.49, "one-shot HSE06": -1.5, "HSE06": -1.51, "methods_agree_on_the_sign": "yes"}}, "r²SCAN+rVV10_structure": {"about": "Coordinations are Hoppe's effective ones, with their weighted bond lengths. An anion's charge is Bader's, with its hydrogens'. A face's anions are those down to 1.2 Å under its outer layer of cations.", "space_group_within_0.05_A": "Pc", "its_cut_leaves_two_like_faces": true, "the_crystal": {"coordination": 6.8, "bond_A": 2.148, "bader_charge_e": 2.68, "anions": ["4 O on 3 cations at 2.12 Å, -1.33 e", "4 O on 4 cations at 2.19 Å, -1.35 e"]}, "layers_of_cations_from_the_top": {"coordination": [6.5, 6.6, 6.7, 6.7, 6.7, 6.7, 6.6, 6.5], "bond_A": [2.141, 2.144, 2.146, 2.147, 2.147, 2.146, 2.144, 2.141], "bader_charge_e": [2.67, 2.68, 2.68, 2.68, 2.68, 2.68, 2.68, 2.67]}, "spacings_between_them_A": [2.659, 2.639, 2.638, 2.638, 2.638, 2.64, 2.66], "their_changes_from_the_crystal's_percent": [0.9, 0.1, 0.0, 0.1, 0.1, 0.1, 0.9], "each_face's_anions_and_any_foreign_ones_inside": {"top": ["1 O on 2 cations at 2.02 Å, -1.26 e", "1 O on 3 cations at 2.14 Å, -1.34 e", "2 OH on 2 cations at 2.21 Å, -0.70 e", "1 OH2 on 1 cation at 2.35 Å, +0.01 e"], "bottom": ["1 O on 2 cations at 2.02 Å, -1.26 e", "1 O on 3 cations at 2.14 Å, -1.34 e", "2 OH on 2 cations at 2.21 Å, -0.71 e", "1 OH2 on 1 cation at 2.35 Å, +0.01 e"]}, "cell_A": [[5.062, 0.0, 0.0], [0.0, 5.085, 0.0], [0.0, 0.0, 37.3]], "fractional_positions": {"H": "0.9867 0.0176 0.8127; 0.5256 0.5671 0.8035; 0.8471 0.2799 0.7996; 0.2220 0.7519 0.7729; 0.2212 0.2519 0.2271; 0.8463 0.7797 0.2003; 0.5249 0.0671 0.1964; 0.9861 0.5173 0.1873", "O": "0.0210 0.1948 0.8049; 0.5893 0.4605 0.7840; 0.4688 0.9542 0.7763; 0.0743 0.6268 0.7685; 0.9318 0.1164 0.7314; 0.4585 0.5027 0.7154; 0.4706 0.0060 0.7077; 0.9310 0.6141 0.6959; 0.0708 0.1108 0.6584; 0.5400 0.5009 0.6444; 0.5385 0.0016 0.6381; 0.0714 0.6104 0.6250; 0.9337 0.1105 0.5873; 0.4649 0.5013 0.5735; 0.4654 0.0015 0.5678; 0.9331 0.6110 0.5542; 0.0720 0.1109 0.5165; 0.5401 0.5014 0.5028; 0.5401 0.0014 0.4972; 0.0719 0.6110 0.4834; 0.9329 0.1111 0.4458; 0.4652 0.5015 0.4322; 0.4647 0.0013 0.4264; 0.9334 0.6106 0.4127; 0.0709 0.1104 0.3750; 0.5379 0.5017 0.3618; 0.5395 0.0011 0.3556; 0.0701 0.6108 0.3416; 0.9303 0.1141 0.3041; 0.4699 0.5060 0.2922; 0.4577 0.0027 0.2845; 0.9311 0.6164 0.2686; 0.0734 0.1269 0.2314; 0.4680 0.4542 0.2236; 0.5886 0.9604 0.2159; 0.0203 0.6947 0.1951", "Zr": "0.2770 0.2496 0.7529; 0.7234 0.7580 0.7434; 0.7390 0.2550 0.6812; 0.2685 0.7503 0.6725; 0.2697 0.2499 0.6104; 0.7354 0.7506 0.6018; 0.7359 0.2502 0.5397; 0.2693 0.7501 0.5310; 0.2692 0.2501 0.4690; 0.7359 0.7502 0.4603; 0.7350 0.2507 0.3982; 0.2694 0.7501 0.3896; 0.2677 0.2504 0.3275; 0.7383 0.7550 0.3188; 0.7226 0.2580 0.2566; 0.2762 0.7497 0.2470"}}, "run_times": ["a crystal's r²SCAN+rVV10 relaxation in VASP, with steps from PET-MAD, 2 runs (12 atoms): 274 to 1,361 s each on 16 vCPUs (AMD EPYC).", "a search of the faces with the learned potential PET-MAD, 5 runs (48 to 60 atoms): 99 to 396 s each on 16 vCPUs (AMD EPYC, Intel Xeon).", "a film's r²SCAN+rVV10 relaxation in VASP, with steps from PET-MAD, 9 runs (48 to 60 atoms): 417 to 2,116 s each on 16 vCPUs (AMD EPYC, Intel Xeon).", "relaxations with the learned potential PET-MAD, 3 runs (48 to 60 atoms): 32 to 45 s each on 8 vCPUs (AMD EPYC, Intel Xeon).", "a film's single points in VASP, in r²SCAN+rVV10, r²SCAN, PBEsol and the LDA, with Bader's charges by critic2, 2 runs (48 to 60 atoms): 824 to 1,157 s each on 16 vCPUs (AMD EPYC, Intel Xeon).", "a film's one-shot HSE06 single point in VASP, after one in r²SCAN+rVV10, 2 runs (48 to 60 atoms): 467 to 612 s each on 16 vCPUs (AMD EPYC).", "a film's HSE06 single point in VASP, after one in r²SCAN+rVV10, 2 runs (48 to 60 atoms): 5,585 to 5,964 s each on 32 vCPUs (AMD EPYC).", "a crystal's single points in VASP, in r²SCAN+rVV10, r²SCAN, PBEsol and the LDA, with Bader's charges by critic2 (12 atoms): 202 s on 8 vCPUs (AMD EPYC).", "a crystal's one-shot HSE06 single point in VASP, after one in r²SCAN+rVV10, 3 runs (12 atoms): 118 to 197 s each on 8 vCPUs (AMD EPYC).", "a crystal's HSE06 single point in VASP, after one in r²SCAN+rVV10 (12 atoms): 620 s on 16 vCPUs (AMD EPYC).", "a crystal's single points in VASP, in r²SCAN+rVV10, r²SCAN, PBEsol and the LDA, with Bader's charges by critic2, 2 runs (12 atoms): 179 to 240 s each on 16 vCPUs (AMD EPYC).", "a crystal's HSE06 single point in VASP, after one in r²SCAN+rVV10, 2 runs (12 atoms): 1,148 to 1,197 s each on 32 vCPUs (AMD EPYC).", "a molecule's r²SCAN+rVV10 relaxation in VASP, and its single points in the other functionals (3 atoms): 457 s on 16 vCPUs (AMD EPYC)."]}